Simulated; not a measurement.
{"formula": "Nb2SiTe4", "space_group": "P-1", "property": "band gap under pressure", "method": {"name": "r²SCAN+rVV10, from cells of slightly less and more volume with the shape and atoms relaxed, at 0 K", "program": "dft", "known_error": "In our tests of r²SCAN on nine mostly stiff crystals without moments, the gap's dE/d ln V was on average 1.0 eV from the measured one and its dE/dP 7 meV per GPa, though a soft crystal's error per GPa can be many times that."}, "notes": ["Its molecules, chains or layers are only weakly bound to one another, so the modulus, and any slope per GPa, is rough.", "The slopes leave out spin–orbit coupling, which can change them."], "caution": "Some of these results are doubtful; see the notes after them.", "values": {"gap_slope_with_pressure_meV_per_GPa": -18.9, "gap_slope_with_log_volume_eV": 0.57, "least_direct_gap_slope_with_log_volume_eV": 0.45, "hydrostatic_bulk_modulus_GPa": 30.1}, "structure": {"cell": {"a": 6.359, "b": 7.52, "c": 7.925, "alpha": 74.66, "beta": 89.99, "gamma": 82.35}, "sites": [["Nb", "2i", 0.1032, 1.0003, 0.3378], ["Nb", "2i", 0.3966, -0.0004, 0.838], ["Si", "1a", 0, 0, 0], ["Si", "1f", 0.5, 0, 0.5], ["Te", "2i", 0.1829, 0.2614, 0.543], ["Te", "2i", 0.2345, 0.2619, 0.0421], ["Te", "2i", 0.2653, 0.7382, 0.6733], ["Te", "2i", 0.3176, 0.7382, 0.1748]], "relaxed_in": "r²SCAN+rVV10", "starting_structure": "a calculated one from the Materials Project"}, "ground_state": {"method": "r²SCAN+rVV10", "program": "dft", "energy_above_hull_meV_per_atom": 0, "band_gap_eV": 0.18, "band_gap_with_spin_orbit_eV": 0.17, "magnetic_order": "none"}, "notes_on_the_results": {"notes": ["With 1% less and more volume (steps of 0.01 in ln V), and the shape and atoms relaxed, the pressure changes by +0.32 and −0.29 GPa, which is a bulk modulus of 30.1 GPa. Each 1% of volume changes a by 0.13%, b by 0.72% and c by 0.11%, and the angles too.", "The r²SCAN+rVV10 gap changes by −6 meV when squeezed and by +6 meV when stretched, so dE/d ln V is 0.57 eV and dE/dP is −18.9 meV per GPa.", "The least direct gap changes by −5 meV when squeezed and by +4 meV when stretched, so its dE/d ln V is 0.45 eV and its dE/dP is −14.9 meV per GPa.", "A slope of under 1 eV in the volume is within the method's error, so even its sign is unsure.", "The remaining notes are on the crystal's structure and ground state.", "In r²SCAN+rVV10, a gap as narrow as this crystal's is often half the real one, or less."]}, "run_times": {"this_property": ["r²SCAN+rVV10 relaxation in a fixed cell, 11 runs (14 atoms, 120 k-points): from 9 s (1 step) to 41 s (6 steps) on 16 vCPUs (AMD EPYC), summing to 4.5 min.", "r²SCAN+rVV10 single point with band energies, 3 runs (14 atoms, bands at 228 k-points): from 17 s (64 k-points) to 22 s (72 k-points) on 16 vCPUs (AMD EPYC), summing to 60 s.", "Together these used 87 vCPU-minutes."]}}